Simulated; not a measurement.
{"formula": "Mg(HF)2(AsF6)2", "space_group": "P-1", "property": "band gap", "method": {"name": "HSE06, without phonons or spin–orbit coupling, but for the values that name the coupling", "program": "dft"}, "notes": ["HSE06's band edges were sought on its k-mesh, at points where the ground state's bands lie at or near their edges, and where its own levels pointed to a narrower gap. So a place that symmetry doesn't fix is usually taken from those bands, and is only rough.", "Coordinates of k are in the reciprocal axes of the conventional cell."], "values": {"band_gap_eV": 7.96, "gap_type": "indirect, but nearly direct", "valence_top_at": "near k = (0.22, 0.07, −0.29)", "conduction_bottom_at": "Γ", "least_direct_gap_eV": 7.98, "least_direct_gap_at": "Γ", "band_gap_with_spin_orbit_eV": 7.96}, "structure": {"cell": {"a": 4.603, "b": 6.684, "c": 7.45, "alpha": 88.23, "beta": 88.49, "gamma": 77.62}, "sites": [["Mg", "1a", 0, 0, 0], ["As", "2i", 0.4148, 0.269, 0.2756], ["H", "2i", 0.0169, 0.3537, 0.837], ["F", "2i", 0.1666, 0.3075, 0.449], ["F", "2i", 0.1103, 0.2104, 0.8356], ["F", "2i", 0.1555, 0.4275, 0.133], ["F", "2i", 0.2572, 0.0635, 0.199], ["F", "2i", 0.3467, 0.7837, 0.9228], ["F", "2i", 0.3238, 0.8988, 0.6082], ["F", "2i", 0.4343, 0.5249, 0.6876]], "relaxed_in": "r²SCAN+rVV10", "starting_structure": "a guess, made by putting other elements into another crystal's structure, and relaxing or resizing it with learned potentials"}, "ground_state": {"method": "r²SCAN+rVV10", "program": "dft", "energy_above_hull_meV_per_atom": 7, "band_gap_eV": 6.32, "magnetic_order": "none"}, "notes_on_the_results": {"notes": ["Spin–orbit coupling doesn't change the gap in r²SCAN on this structure, and so is taken not to change HSE06's."], "on_the_method": {"known_error": "In our tests on 19 halides to which it gave over 6 eV, HSE06 was 2 eV narrower than the measured gap on average."}}, "run_times": {"this_property": ["HSE06 single point with band energies (19 atoms, 36 k-points, bands at 7 k-points): 32 s on 16 vCPUs (Intel Xeon).", "r²SCAN single point (19 atoms, 40 k-points): 7 s on 4 vCPUs (AMD EPYC).", "r²SCAN single point (19 atoms, 192 k-points): 21 s on 16 vCPUs (Intel Xeon).", "r²SCAN single point with band energies (19 atoms, 40 k-points, bands at 153 k-points): 23 s on 16 vCPUs (Intel Xeon).", "r²SCAN single point with band energies (19 atoms, 40 k-points, bands at 22 k-points): 18 s on 4 vCPUs (Intel Xeon).", "r²SCAN+SOC single point with band energies (19 atoms, 40 k-points, with a search for the band edges over many further k-points): 10 s on 16 vCPUs (Intel Xeon).", "Together these used 25 vCPU-minutes.", "Of these, the runs added for a study of the band edges with spin–orbit coupling (methods run: r²SCAN, r²SCAN+SOC) used 16 vCPU-minutes.", "A calculation may also rest on runs that weren't added for it."]}}